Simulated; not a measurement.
{"formula": "Tb3Cu3Sb4", "space_group": "I-43d", "property": "point defect", "of": {"defect": "Sn on Sb's site"}, "method": {"name": "r²SCAN supercell at one k-point, searched from several starting structures in PBEsol, corrected for its size, and set against HSE06's band edges", "program": "VASP 6.6.1, with our DFT code for the band edges and the permittivity, and pydefect 0.10.1 for the correction", "known_error": "Twenty-four acceptors' levels were 0.26 eV from measured ones on average, and mostly too deep; formation energies were 0.5 eV off for Schottky and Frenkel pairs, nearly all in halides, and a like calculation of neutral oxygen vacancies was 0.8 eV off."}, "notes": ["Only the nearest neighbours are listed, so longer bonds may be left out.", "The remaining notes are on the crystal's structure and ground state.", "Tb is calculated as trivalent, with its 4f electrons held in the core, so their moment and levels are left out. Its PAW file is pslibrary's, regenerated with an added f projector that was set by agreement with VASP.", "With spin–orbit coupling a gap in r²SCAN is usually too narrow, so it needn't be nearer the real one than the gap without.", "The ground state's values with spin–orbit coupling are our DFT code's without it, plus the changes that VASP finds in r²SCAN, since our DFT code can't add it with our PAW files that hold 4f electrons in the core."], "caution": "Some of these results are doubtful; see the notes after them.", "values": {"host_band_gap_eV": 0.58, "stable_charges": [-1], "further_charges_may_be_stable": true, "transition_levels": [], "formation_energy_with_fermi_level_at_valence_band_top_eV": {"-1": 1.09}, "formation_energy_with_fermi_level_in_mid_gap_eV": 0.8, "growth_for_these_energies": {"favours_the_defect": "most", "chemical_potentials_from_elements_at_0_K_eV": {"Sn": 0.0, "Sb": -0.12}, "in_equilibrium_with": ["elemental Cu", "elemental Sn", "solid TbSb from the Materials Project"]}}, "structure": {"cell": {"a": 9.564}, "sites": [["Tb", "12a", 0.375, 0, 0.25], ["Cu", "12b", 0.875, 0, 0.25], ["Sb", "16c", 0.0787, 0.0787, 0.0787]], "relaxed_in": "r²SCAN", "starting_structure": "a calculated one from the Materials Project"}, "ground_state": {"method": "r²SCAN", "program": "our DFT code", "energy_above_hull_meV_per_atom": 0, "magnetic_order_without_4f_moments": "none"}, "notes_on_the_results": {"notes": ["Charges from +1 to −1 were calculated, in a supercell of 60 atoms whose images lie 9.6 Å apart. There, at one mean-value k-point, away from Γ, VASP relaxed nine defect structures with PBEsol, and then, with r²SCAN, the best at each charge that the defect held. A relaxation stops, often at its first step in the second functional, once it is predicted to gain under 4 meV more in the first or 8 meV in the second, and that gain is counted. One that runs out of steps may have up to 50 meV left. The size correction (after Kumagai and Oba) uses a static permittivity of 27, from our DFT code's perturbation theory with r²SCAN. That functional gives this crystal a direct gap of only 0.46 eV, so the permittivity is a rough one, from a coarse k-mesh that avoids the points of high symmetry.", "Aligned by the mean electrostatic potential, HSE06's valence-band top lies 0.16 eV below r²SCAN's, and its conduction-band bottom 0.01 eV above r²SCAN's, whose gap is 0.41 eV with the supercell's settings. These values leave out spin–orbit coupling, which narrows the ground state's gap by 0.10 eV. The 4f electrons of Tb are held in the core, so any band edge, level or trapping that they would bring is left out. Unless it is said below, a deep level stays put while those edges move, so its depth changes by that edge's shift.", "At a charge of −1, it has 3 Cu at 2.67 Å and 6 Tb at 3.25 to 3.31 Å, where Sb had 3 Cu at 2.65 Å and 6 Tb at 3.26 to 3.36 Å. At a charge of +1, it has 3 Cu at 2.64 to 2.68 Å and 6 Tb at 3.27 to 3.49 Å, where Sb had 3 Cu at 2.65 Å and 6 Tb at 3.26 to 3.36 Å.", "At a charge of +1, but for the move of the valence-band top to HSE06's, holes are bound hardly more deeply than in the perfect crystal, if at all, and may lie on the host. So that charge isn't counted. Whether a charge more positive than −1 is stable isn't known, since that turns on an energy that this method can't give.", "These numbers aren't settled, and are only for information. With the Fermi level at the valence-band top, the formation energy came out at 0.99 eV at a charge of +1. Counted from the valence-band top, the runs put the level (+1/−1) at 0.05 eV.", "The remaining notes are on the crystal's structure and ground state.", "The ground state's band edges weren't searched for again with spin–orbit coupling, so its gap with that may be too wide.", "Without spin–orbit coupling, a narrow gap in r²SCAN of a compound of Sb, Te, Hg or Tl can be too wide as well as too narrow."]}, "run_times": {"this_property": ["Our DFT code, r²SCAN single point (20 atoms, 3×3×3 k-mesh): 27 s on 4 vCPUs (Intel Xeon).", "Our DFT code, HSE06 single point with band energies (20 atoms, 32 k-points, bands at 1 k-point): 5.8 min on 16 vCPUs (Intel Xeon).", "Our DFT code, r²SCAN single point with band energies (20 atoms, 4×4×4 k-mesh, bands at 4 k-points): 62 s on 4 vCPUs (Intel Xeon).", "Our DFT code, r²SCAN DFPT permittivity and Born charges with their ground state (20 atoms, 3×3×3 k-mesh): 4.4 min on 16 vCPUs (AMD EPYC).", "Our DFT code, r²SCAN DFPT Γ-point phonons with their ground state (20 atoms, 3×3×3 k-mesh): 13 min on 16 vCPUs (AMD EPYC).", "pydefect, finite-size charge corrections, 8 runs: 2 s each on 4 vCPUs (AMD EPYC), summing to 16 s.", "Its runs, timed or not, include those on the perfect crystal, and any on an element, but not those behind its hull of competing phases."]}}